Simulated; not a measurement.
{"formula": "Mn7V5O16", "space_group": "P2_1/c", "property": "electric field gradients and quadrupole couplings", "method": {"name": "r²SCAN+U (U = 1.7 eV on Mn and 1 eV on V)", "program": "dft", "known_error": "In our tests on 74 crystals, none a known magnet or with a U, 83 quadrupole couplings lay typically 10% from the measured ones, but small ones can be far off, and in four salts with nearly degenerate d orbitals Fe's Mössbauer splittings were mostly 1.6 to 3 times too large."}, "notes": ["The gradients are for atoms at rest. Vzz is the tensor's principal value of largest size. A coupling is the size of eQVzz/h, for the isotope's tabulated quadrupole moment Q (Stone, IAEA, INDC(NDS)-0833, 2021). A site's number counts its element's sites in the structure's order.", "The gradients are those of the magnetic state, whose order, uneven filling of the orbitals or slight distortion can give a site a gradient or an asymmetry that the structure's symmetry forbids. Where it makes a site's atoms differ, the largest is given. An NQR line leaves out the hyperfine field of that order, which would split it.", "The remaining notes are on the crystal's structure and ground state.", "The crystal's structure is within 0.1 Å of space group Pnnm.", "In our tests on oxides, the gap in r²SCAN with a U missed measured ones by 0.5 eV on average, and was about as often too wide as too narrow.", "r²SCAN+U can choose the wrong magnetic order, or give one to a crystal that really has none.", "With a U, an order of the d orbitals can distort a crystal far more than it really does."], "caution": "Some of these results are doubtful; see the notes after them.", "values": {"sites": {"Mn1": {"Vzz_1e21_V_per_m2": -2.71, "asymmetry": 0.97, "isotope": "55Mn", "quadrupole_coupling_size_MHz": 21.6, "highest_NQR_line_MHz": 5.75}, "Mn2": {"Vzz_1e21_V_per_m2": -3.37, "asymmetry": 0.71, "isotope": "55Mn", "quadrupole_coupling_size_MHz": 26.9, "highest_NQR_line_MHz": 7.47}, "Mn3": {"Vzz_1e21_V_per_m2": -0.98, "asymmetry": 0.46, "isotope": "55Mn", "quadrupole_coupling_size_MHz": 7.81, "highest_NQR_line_MHz": 2.26}, "Mn4": {"Vzz_1e21_V_per_m2": -0.99, "asymmetry": 0.47, "isotope": "55Mn", "quadrupole_coupling_size_MHz": 7.94, "highest_NQR_line_MHz": 2.29}, "V1": {"Vzz_1e21_V_per_m2": -9.31, "asymmetry": 0.25, "Vzz_axis": "at 67° to its shortest bond (to O)", "isotope": "51V", "quadrupole_coupling_size_MHz": 11.7, "highest_NQR_line_MHz": 2.49}, "V2": {"Vzz_1e21_V_per_m2": -7.51, "asymmetry": 0.3, "Vzz_axis": "at 75° to its shortest bond (to O)", "isotope": "51V", "quadrupole_coupling_size_MHz": 9.45, "highest_NQR_line_MHz": 2.01}, "V3": {"Vzz_1e21_V_per_m2": -7.44, "asymmetry": 0.35, "Vzz_axis": "at 68° to its shortest bond (to O)", "isotope": "51V", "quadrupole_coupling_size_MHz": 9.35, "highest_NQR_line_MHz": 1.98}, "O1": {"Vzz_1e21_V_per_m2": -2.01, "asymmetry": 0.39, "isotope": "17O", "quadrupole_coupling_size_MHz": 1.25, "highest_NQR_line_MHz": 0.363}, "O2": {"Vzz_1e21_V_per_m2": 3.4, "asymmetry": 0.39, "isotope": "17O", "quadrupole_coupling_size_MHz": 2.11, "highest_NQR_line_MHz": 0.614}, "O3": {"Vzz_1e21_V_per_m2": 0.76, "asymmetry": 0.65, "isotope": "17O", "quadrupole_coupling_size_MHz": 0.472, "highest_NQR_line_MHz": 0.132}, "O4": {"Vzz_1e21_V_per_m2": 1.76, "asymmetry": 1.0, "isotope": "17O", "quadrupole_coupling_size_MHz": 1.09, "highest_NQR_line_MHz": 0.288}, "O5": {"Vzz_1e21_V_per_m2": -1.75, "asymmetry": 0.35, "isotope": "17O", "quadrupole_coupling_size_MHz": 1.08, "highest_NQR_line_MHz": 0.317}, "O6": {"Vzz_1e21_V_per_m2": -2.29, "asymmetry": 0.54, "isotope": "17O", "quadrupole_coupling_size_MHz": 1.42, "highest_NQR_line_MHz": 0.404}, "O7": {"Vzz_1e21_V_per_m2": -1.96, "asymmetry": 0.41, "isotope": "17O", "quadrupole_coupling_size_MHz": 1.21, "highest_NQR_line_MHz": 0.353}, "O8": {"Vzz_1e21_V_per_m2": -2.45, "asymmetry": 0.42, "isotope": "17O", "quadrupole_coupling_size_MHz": 1.52, "highest_NQR_line_MHz": 0.441}}}, "structure": {"cell": {"a": 5.964, "b": 11.833, "c": 10.667, "beta": 123.81}, "sites": [["Mn", "2a", 0, 0, 0], ["Mn", "4e", 0.0051, 0.2491, 0.0022], ["Mn", "4e", 0.3819, 0.6279, 0.8817], ["Mn", "4e", 0.3827, 0.1244, 0.8813], ["V", "2c", 0, 0, 0.5], ["V", "4e", 0.0091, 0.1246, 0.2544], ["V", "4e", 0.4935, 0.6243, 0.2454], ["O", "4e", 0.2022, 0.6223, 0.4841], ["O", "4e", 0.2091, 0.1315, 0.4843], ["O", "4e", 0.2278, 0.5082, 0.2302], ["O", "4e", 0.23, 0.6277, 0.0119], ["O", "4e", 0.2444, 0.1233, 0.0209], ["O", "4e", 0.2445, 0.7338, 0.248], ["O", "4e", 0.2545, 0.0122, 0.2516], ["O", "4e", 0.2537, 0.236, 0.2503]], "relaxed_in": "r²SCAN+U (U = 1.7 eV on Mn and 1 eV on V)", "starting_structure": "a calculated one from the Materials Project"}, "ground_state": {"method": "r²SCAN+U", "program": "dft", "energy_above_hull_meV_per_atom": 12, "magnetic_order": "antiferromagnetic"}, "notes_on_the_results": {"notes": ["By Löwdin's projections, V1's d orbitals hold 3.29 electrons, and dxy + dx²−y² − (dxz + dyz)/2 − dz² is −0.60, with z along the axis of Vzz; V2's d orbitals hold 3.28 electrons, and dxy + dx²−y² − (dxz + dyz)/2 − dz² is −0.61, with z along the axis of Vzz; V3's d orbitals hold 3.28 electrons, and dxy + dx²−y² − (dxz + dyz)/2 − dz² is −0.58, with z along the axis of Vzz. These counts move charge from anions to cations, so they compare only between sites with like neighbours, and to about 0.03 electron. A positive imbalance makes Vzz more positive, but uneven p orbitals, which aren't counted, often outweigh it.", "Where the asymmetry is near 1, Vzz's sign and axis say little.", "The remaining notes are on the crystal's structure and ground state.", "The crystal's relaxation began in space group Pnnm with 56 atoms in the primitive cell, and didn't keep that symmetry.", "Against the structure on which the magnetic orders were first compared, the lowest one's relaxation shifts atoms by up to 0.08 Å.", "The electrons with a U may settle in several states, and this is the lowest that a search found in this cell."]}, "run_times": {"this_property": ["r²SCAN+U single point with electric field gradients (56 atoms, 80 k-points, spin-polarised): 7.6 min on 16 vCPUs (Intel Xeon).", "r²SCAN+U single point (56 atoms, 80 k-points, spin-polarised): 16 min on 16 vCPUs (Intel Xeon).", "Together these used 6.2 vCPU-hours."]}}